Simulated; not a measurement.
{"formula": "Ba5(BO3)3(CN)", "space_group": "C222_1", "property": "piezoelectric response", "method": {"name": "r²SCAN, from the Berry phases and stresses of strained cells, the Born charges and the vibrations at Γ, at 0 K", "program": "dft", "known_error": "In our tests of r²SCAN on three crystals like wurtzite, d₃₃ was 2 to 20% from the measured one, and a soft crystal's coefficients, or those whose electrons' and atoms' parts largely cancel, can be much further off."}, "notes": ["The coefficients are the independent ones of one domain, in Voigt's notation, with x along a and y in the plane of a and b. e is for a held strain, and d for a free crystal.", "The remaining notes are on the crystal's structure and ground state.", "The gap in r²SCAN is typically 20 to 30% too narrow, by our tests."], "values": {"largest_longitudinal_e_C_per_m2": 0.11, "largest_longitudinal_d_pC_per_N": 2.3, "largest_shear_d_pC_per_N": 13.6, "size_of_hydrostatic_d_pC_per_N": 0.0, "largest_longitudinal_g_mV_m_per_N": 21.5, "largest_thickness_coupling_k2_percent": 0.1, "largest_shear_thickness_coupling_k2_percent": 1.6, "largest_clamped_film_e31f_C_per_m2": 0.32, "largest_harvesting_figure_GPa": 1.0, "e_C_per_m2": {"e14": 0.07, "e25": 0.3, "e36": -0.09}, "d_pC_per_N": {"d14": 3.6, "d25": 13.6, "d36": -5.5}, "elastic_constants_GPa": {"C11": 125, "C12": 44.9, "C13": 52.5, "C22": 92.8, "C23": 47.0, "C33": 99.8, "C44": 19.4, "C55": 22.0, "C66": 16.3}}, "structure": {"cell": {"a": 10.475, "b": 14.746, "c": 8.013}, "sites": [["Ba", "4a", 0.2412, 0, 0], ["Ba", "4b", 0, 0.3609, 0.25], ["Ba", "4b", 0, 0.6449, 0.25], ["Ba", "8c", 0.1361, 0.1282, 0.434], ["B", "4a", 0.6268, 0, 0], ["B", "8c", 0.1948, 0.2102, 0.0306], ["C", "4b", 0, 0.8835, 0.25], ["O", "4a", 0.494, 0, 0], ["O", "8c", 0.1209, 0.1484, 0.117], ["O", "8c", 0.1448, 0.2941, 0.9912], ["O", "8c", 0.1799, 0.3119, 0.488], ["O", "8c", 0.1909, 0.4984, 0.1511], ["N", "4b", 0, 0.9629, 0.25]], "relaxed_in": "r²SCAN", "starting_structure": "a calculated one from the Materials Project"}, "ground_state": {"method": "r²SCAN", "program": "dft", "energy_above_hull_meV_per_atom": 20, "magnetic_order": "none"}, "notes_on_the_results": {"notes": ["The longitudinal e is largest in size along (x, y, z) = (0.58, 0.58, 0.58), at +0.11 C/m². Of that, −0.05 comes from the electrons with the atoms held, and +0.16 from the atoms' shifts.", "A plate's most nearly longitudinal thickness vibration has a coupling k² of up to 0.1%, with the plate's normal along (x, y, z) = (0.57, 0.60, 0.57). Along it, the static permittivity with the cell held is 11.7, and the stiffness against stretching is 93 GPa. A shear thickness vibration's k² is up to 1.6%, with the normal along (x, y, z) = (0.71, 0.71, 0.00). Its motion is along (x, y, z) = (0.00, 0.00, 1.00), with an e of 0.19 C/m² in size and a stiffness at zero field of 20.7 GPa. The static permittivity along that normal is 11.3.", "In a film that its substrate holds in the plane, the transverse coefficient e₃₁,f, which is the charge on its faces for a stretch in the plane, is up to 0.32 C/m² in size, with the film's normal along (x, y, z) = (0.28, 0.89, 0.36). With that normal, e₃₁,f is −0.32 C/m² for a stretch along (x, y, z) = (0.71, 0.06, −0.70), against +0.16 for one across that. Of the −0.32, +0.06 comes from the electrons with the atoms held, and −0.38 from the atoms' shifts, to which the vibration at 72 cm⁻¹ (69% Ba and 18% O, by kinetic energy) gives −0.20. The harvesting figure e₃₁,f²/ε is up to 1.0 GPa, with the normal along (x, y, z) = (0.29, 0.89, 0.36), where the film's relative permittivity is 12.3.", "In size, the largest longitudinal d is 2.3 pC/N, along (x, y, z) = (0.58, 0.58, 0.58). The largest voltage coefficient g of a plate with electrodes on its faces, which is d over the free crystal's permittivity, both along its normal, is 21.5 mV m/N, along (x, y, z) = (0.61, 0.56, 0.56). The largest shear coefficient of any cut is 13.6 pC/N in size, with the field along b, and the shear in the plane normal to the field. The crystal isn't polar, so an equal pressure on all sides gives no polarisation."]}, "run_times": {"this_property": ["r²SCAN DFPT Γ-point phonons, permittivity and Born charges with their ground state (38 atoms, 3×3×3 k-mesh, further k-points of its own for the field's response): 4.8 min on 16 vCPUs (AMD EPYC).", "r²SCAN single point with Berry-phase polarisation (38 atoms, 3×3×3 k-mesh): 2.4 min on 4 vCPUs (AMD EPYC).", "r²SCAN single point with Berry-phase polarisation, 6 runs (38 atoms, 3×3×3 k-mesh): 79 to 99 s each on 16 vCPUs (AMD EPYC), summing to 8.5 min.", "Together these used 3.7 vCPU-hours."]}}